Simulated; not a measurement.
{"film": "W", "face": "W(110)", "precursor": "WF6", "co_reactants": ["B2H6"], "about": "A calculated cycle of thermal atomic layer deposition (ALD), in growth on one face of the film itself, so it says nothing of nucleation on another material. Its values are calculated, and use a measurement only where they say so. The precursor and the process may never have been tried, and volatility wasn't calculated. * marks an adsorbed species, (g) a gas and (s) a solid. Formulas show which atoms are joined, and no multiple bonds.", "caveat": "In rev-vdW-DF2's tests of this slab with Cl, CO and an adatom, a finer k-mesh than the energies' moved an energy of adsorption by up to 0.04 eV (2.1%), a wider cell (where the site was the same) by 0.010 eV (0.5%), and more held layers by 0.02 eV (0.8%), where the percentages are of those energies' mean size.", "series": ["Thermal ALD on W(110) with B2H6, in which the metal's precursor changes", "Thermal ALD on W(110) from WF6, in which the co-reactant changes", "Thermal ALD from WF6 and B2H6, in which the film or its face changes"], "conditions": "WF6 at 10 Pa for 2 s, then B2H6 at 100 Pa for 10 s, each followed by 5 s in vacuum. Single BH3 units are in equilibrium with larger molecules, which are taken to land as such units with no barrier.", "method": {"slab": "The slab was cut from the crystal at rev-vdW-DF2's lattice (a = 3.172 Å), and is 6.7 Å thick, with its lowest 50% of atoms held.", "dft": "Plane-wave PAW DFT in our DFT code. Each adsorbed fragment and each step was calculated alone on a slab about 11 to 14 Å wide. Learned potentials proposed poses and paths, and rev-vdW-DF2 gave the structures and the adsorbates' harmonic vibrations. r²SCAN+rVV10, optB88-vdW and RPBE are single points on those. optB88-vdW is close kin to rev-vdW-DF2, so their agreement shows little. RPBE has no dispersion, and can leave a molecule unbound on those structures, which acts as a false barrier to its landing, so its kinetics means little for bulky precursors.", "network": "The steps were listed by rule: the loss of each ligand, the scissions of small fragments, chosen transfers of H and of ligands, and the ways to volatile products. A step outside that list may be faster. A metal complex or silane that any of our cycles doses is taken only in the pose in which it lands, even where a step makes it on the face. Some have a form that is lower by 0.2 to about 2 eV, so such a step can be far too slow.", "rates": "Harmonic transition-state theory, on the adsorbates' own modes less a saddle's lowest, with those under 50 cm⁻¹ raised to that, and ideal gases with their full entropy. There's no tunnelling, and equivalent paths count once. Diffusion and a molecule's landing in its adsorbed state are assumed to have no barrier. An atom joins or leaves a solid, with no barrier, as a bare adatom. On a flat face a lone one usually lies well above the solid, so the last ligand may leave more easily at a real step or island. A metal atom can also do so with one of the face's O, as at a kink, and in a further run with one halogen. Either can give etching, which may or may not be real. Where DFT's layers of a compound film's own elements, or of Al or Zn, gather into islands, atoms also pass straight between those and the solids, which can speed etching as well as growth, though a step's values are a lone adatom's. Other atoms first have to leave theirs.", "simulation": "Our own mean-field rate equations, with 15 sites a nm² and nothing fitted to measurements, ran from the clean face for up to 100 cycles. Residues can go on building up for thousands, so even a growth that isn't marked as still changing may later fall, or stop. By-products never return, one with a metal, Si or B but no C or H leaves no faster than its vapour pressure in that functional allows (where it isn't also a reactant, and the calculated solids and 100 Pa of O2 can make it up; RPBE's is often many powers of ten above the others', and can give false etching), and the face keeps its structure. In a cycle, residues stay on top and block the face, and a solid that their chemical potentials favour is only noted. The precursor was also run by itself, on the steps that all its cycles on this face share, and once more with its metal's carbides, nitrides, oxides and phosphides free to grow and one atomic layer of the film within reach. Any carbon of its own can also become graphite, with no barrier, in a third such run, and in no other. In those three its own O, and its N except on a nitride, are crowded as its other fragments are. No other solid has a surface of its own, so the model can miss the growth of an oxide that ends a real window. The cycles ended sooner only where they repeated exactly, or were very slow to integrate. Any others are marked as still changing if their deposit varied by over 5% plus 0.005 atoms a nm² in the last 30, unless they swing. A swing's mean can depend on the time steps. Si or B that nothing takes up stays adsorbed, so its dose limits itself by assumption. Bare foreign adatoms that are under 1e-20 a site name no solid, unless the face also holds islands of them, or bare carbon chains.", "crowding": "A fragment's binding weakens as in DFT's layers of it, or of one with the same two or more atoms other than H, and steeply beyond the densest, which a small cell can make too sharp for a large ligand. Any other, and NH3, is raised by the layer's spreading pressure times its van der Waals footprint, and if it's volatile by at most its binding. Any attraction in DFT's layers is left out, unless single atoms gather into islands. A gas with a calculated vapour pressure counts as volatile above 1e-4 Pa, a sharp switch that can itself start or stop the growth. Only this cycle's own layers lend their curves, so another cycle on this face may crowd the same fragment differently. A molecule that may lie on top of the layer takes almost no room, so one that evaporates slowly can pile up past a layer. A metal complex's saddle is raised as its reactants are, and any other by the mean of its two sides. There are no hydrogen bonds between unlike species, so NH3 and H2O are hindered too much. In 5678 of our rev-vdW-DF2 calculations of a fragment or a saddle in a layer of another, made after this rule was chosen, the mean rise was 0.52 eV, and 0.80 eV by this rule, whose mean error was 0.50 eV (77% of the rises' mean size). 40% of those layers were of O, CO, Cl or F, and 75% on pure metals. A full layer can jam, since a step's products need their whole size in it, which can give a false lack of growth. Growth can be very sensitive to those sizes: making one residue 7% smaller cut one cycle's a hundredfold, and giving fragments that differ only in H their own sizes, in place of one, moved some onsets by over 200 K, in several functionals alike. The model also assumes that H crowds only H, that bare metal atoms crowd only each other, that a co-reactant's own O, N, halogen, Si, B, Al or Zn species crowd only each other (but for O beside a halide or oxide precursor), and that all the rest crowd each other. In DFT's layers those groups do crowd each other. The assumption stands in for a real layer's defects and for reactions on top of it, so the groups' amounts can add up to more than a real face holds. One further run has a single group. B with one or two H or halogens and no layer of its own is assumed to be crowded as B is, since by its footprint a full layer of B could never leave."}, "checks_against_measurements": ["This model missed our pass mark against published processes (70% of each outcome right, and temperatures within 50 K, better than guessing their median and 75% in order). So did an earlier version, whose cases guided its changes. It ran at its own doses, on flat faces, and is fitted to no case, but wasn't built blind to any. Growth counted, self-limited or not, at any temperature that the paper tried, unless one foreign solid stayed favoured. The figures are rev-vdW-DF2's. Its new cases are too few for a pass. Of 6 processes that grew the metal, it grew it in 3, but all of those are just old cases with one more dose. In 6 that grew an oxide or a nitride, it grew no metal, but nothing else either. For 7 precursors, its temperatures of decomposition were a mean 219 K from the published ones (42% of the absolute temperature; +162 K with its sign), or 120 K (23%; +40 K) if their carbon can become graphite, against 85 K for guessing their median. Many of the published ones are only upper bounds, and one is disputed. On the old cases, which are no test of the changes, it grew the metal in 19 of the 24 that did (RPBE in 4, and rev-vdW-DF2 in 2 if every adsorbate crowds every other), and wrongly in 3 of the 11 that didn't. It was off by 78 K (16%; +58 K) in 18 lowest reported temperatures of growth, against 47 K for guessing, and by 267 K (50%; +255 K) in 8 of decomposition, or 126 K (24%; +37 K) with graphite, against 86 K. Temperatures outside 50 to 650 °C count as those ends, and without graphite 9 of the 15 precursors didn't decompose below 650 °C. Most of the processes that grew the metal burn the ligands of Ru, Rh or Ir, and none confirms the model's growth from a chloride, or of a silicide or an aluminide.", "The model also missed our pass mark on published processes for Co, Cu, Ni, Pt, W and four nitrides, with no silicide or aluminide among them. They were listed beforehand, but the model was then changed after runs on closely related cycles, and a few weren't calculated. In rev-vdW-DF2 it grew the metal in 13 of 15 that did (7 if every adsorbate crowds every other, and 4 in RPBE), though two of those were only a Cu precursor's own decomposition. The count stayed at 13 until more of nitrogen's steps were added, which made it 14, but that came after these results had been seen, so the gain is no test. It grew the metal in just 2 of 12 more that had been set aside as poorer tests. It grew a conducting nitride in 2 of 10 that did, and only from 450 °C. Of 28 that gave an oxide, another nitride or nothing, it wrongly grew the conductor in 11 (4 with that crowding), and nothing in 14. With O₂ or O₃ as the only co-reactant, all 12 processes of Co, Cu, Ni and W really gave oxides, but it gave the metal in 7. It was off by a mean 122 K (23% of the absolute temperature; +89 K with its sign) in 11 lowest reported temperatures of growth, most of all on the nitrides, against 79 K for guessing their median. In 11 temperatures of decomposition, many only bounds and none on Cu or Ni, it was off by 264 K (51%; +264 K), or 135 K (26%; +84 K) with graphite, against 66 K. Those figures count as 650 °C the 2 that didn't grow below that, and the 7 that didn't decompose (1 with graphite).", "Against the tabulated enthalpies of 26 whole reactions of 12 precursors (halides, carbonyls and RuO₄), for each molecule of precursor, the mean absolute error was 1.57 eV (47% of the mean size) in rev-vdW-DF2, 1.59 (47%) in r²SCAN+rVV10, 1.94 (57%) in optB88-vdW and 1.76 (52%) in RPBE. Every one was too far uphill in every method, so the methods' spread doesn't show this error. VASP repeated three of them in all but RPBE, and was a further 0.05 to 0.36 eV uphill (2% to 13% of the error). In rev-vdW-DF2, 93 differences between them of over 0.3 eV (5.1 on average) were 15% off, and 95% had the right sign. So rev-vdW-DF2 missed our pass mark (0.5 eV and 15%). For 3 that burn two precursors' ligands, the mean absolute error was 5.53 eV (8.9% of the mean size) in rev-vdW-DF2, 4.46 (7.1%) in r²SCAN+rVV10, 5.67 (9.1%) in optB88-vdW and 4.88 (7.8%) in RPBE. So rev-vdW-DF2 missed our pass mark (the same).", "Against 15 barriers of small molecules on Ru, Rh, Ir and NiAl, derived from measurements (three are those of functionals that match molecular beams, one of them RPBE), the mean absolute error was 0.41 eV (46% of the mean size) in rev-vdW-DF2, 0.50 (55%) in r²SCAN+rVV10, 0.35 (39%) in optB88-vdW and 0.16 (18%) in RPBE. On average rev-vdW-DF2 put the 7 from the gas 0.56 eV (77%) too low, the 5 splittings on the surface 0.29 eV (31%) too low and the 3 recombinations 0.28 eV (22%) too high. In rev-vdW-DF2, 29 differences between them of over 0.2 eV (0.87 on average) were 58% off, and 86% had the right sign. So rev-vdW-DF2 missed our pass mark (0.2 eV and 25%, with differences under 50% off and 85% right in sign). RPBE met it. Trends between faces are barely tested. No measured case had a halogen, a precursor or a large ligand, or was on Mo or a silicide.", "Against 9 binding energies of H, O and small molecules on Ru, Rh and Ir, derived from measurements, the mean absolute error was 0.33 eV (29% of the mean size) in rev-vdW-DF2, 0.49 (43%) in r²SCAN+rVV10, 0.33 (29%) in optB88-vdW and 0.29 (25%) in RPBE. In rev-vdW-DF2, all of them were too strong. RPBE's error is mostly that of NH₃ and two alkanes, which it binds too weakly or not at all. In rev-vdW-DF2, 7 differences between them of over 0.2 eV (0.61 on average) were 25% off, and 100% had the right sign. So rev-vdW-DF2 missed our pass mark (0.2 eV and 25%, with differences under 50% off and 85% right in sign). Trends between faces are barely tested. No measured case had a halogen, a precursor or a large ligand, or was on Mo or a compound."], "this_network": {"fragments": 22, "steps": {"with a saddle": 22, "with an estimated top": 5, "dropped, since a fragment of theirs falls apart by itself": 1}, "layers": 4}, "how_steps_are_given": "Each functional's list is the reaction energy and the barrier (electronic, in eV), and log10 of the rate constant per second at 200, 300 and 400 °C. All are for the bare face, and count from reactants that lie apart, so crowding changes them. A rate is the constant times each reactant's coverage, and a landing's is for one site at its dose's pressure. The bonds and the prefactor are rev-vdW-DF2's, and the prefactor goes with the electronic barrier at 300 °C. The lists of fastest steps rank only scissions, chosen transfers and desorption, and not additions or most other reverse steps, which may be faster.", "cycle": {"simulation": "rev-vdW-DF2's at 350 °C", "outcome": "self-limited growth", "its last cycle's balance for each W atom, to two figures, without traces but with side reactions, which an endless supply of gas can make huge": "WF6(g) + 0.92 B2H6(g) + 0.17 BH3(g) → W(s) + 2 BF3(g) + 3 H2(g)", "route": "One closed route along that cycle's net flows, for one unit of W. Others run beside it, so its net reaction needn't be the balance.", "net": {"reaction": "WF6(g) + B2H6(g) → W(s) + 2 BF3(g) + 3 H2(g)", "electronic energy, and free energy at 200, 300 and 400 °C with each gas at 1 bar, in eV": {"rev-vdW-DF2": [-3.5, -5.57, -5.94, -6.31], "r²SCAN+rVV10": [-3.5, -5.58, -5.95, -6.32], "optB88-vdW": [-3.29, -5.37, -5.74, -6.11], "RPBE": [-3.17, -5.25, -5.62, -5.99]}, "agreement": "The functionals agree on the sign at 300 °C, where they differ by up to 0.33 eV, or 6% of its mean size.", "by_other_methods": {"about": "Enthalpy at 298 K, partly from measurement. The gases and the solid's free atoms are in each method, in Gaussians, with rev-vdW-DF2's vibrations. The atoms condense by their elements' measured enthalpies of sublimation (CRC Handbook, 2000), and a compound forms from its elements in rev-vdW-DF2. It has no spin–orbit coupling, whose lowering of a heavy atom would put deposition further downhill. No rate or simulation uses it. Against the tabulated enthalpies of 12 reductions of gaseous halides and oxides by H₂, the mean absolute error was 0.46 eV (20% of the mean size) in ωB97M-V, 0.55 (23%) in ωB97M(2) and 0.35 (15%) in CCSD(T). So ωB97M-V missed our pass mark (0.5 eV and 15%). On the 26 reactions by which the slabs' methods were checked, the mean absolute error was 0.72 eV (21% of the mean size) in ωB97M-V, 0.85 (25%) in ωB97M(2) and 0.32 (9.4%) in CCSD(T). On the 3 that burn ligands, the mean absolute error was 1.68 eV (2.7% of the mean size) in ωB97M-V, 1.68 (2.7%) in ωB97M(2) and 0.32 (2.1%) in CCSD(T) (on the 1 that gave a value). No scored case had Rh or Ir.", "enthalpy_at_25_°C_eV": {"CCSD(T)": -5.01, "ωB97M-V": -4.98, "ωB97M(2)": -4.45}}}, "doses": [{"dose": "WF6", "sum": "WF6(g) + 2 B* → W(s) + 2 BF3(g)", "steps": [{"step": "WF6(g) → WF6*", "rev-vdW-DF2": [-1.14, 0.0, 3.7, 3.6, 3.6], "r²SCAN+rVV10": [-1.62, 0.0, 3.7, 3.6, 3.6], "optB88-vdW": [-1.32, 0.0, 3.7, 3.6, 3.6], "RPBE": [-0.17, 0.0, 2.7, 2.5, 2.5]}, {"step": "WF6* → WF5* + F*", "rev-vdW-DF2": [-1.99, 0.0, 13.0, 13.1, 13.1], "r²SCAN+rVV10": [-2.14, 0.0, 13.0, 13.1, 13.1], "optB88-vdW": [-1.86, 0.0, 13.0, 13.1, 13.1], "RPBE": [-1.49, 0.0, 12.4, 12.1, 12.0], "bonds_at_the_saddle": "W–F 2.18 Å", "log10_prefactor": 13.1}, {"step": "WF5* → WF4* + F*", "rev-vdW-DF2": [-0.54, 0.29, 9.2, 9.8, 10.1], "r²SCAN+rVV10": [-0.55, 0.28, 9.3, 9.9, 10.2], "optB88-vdW": [-0.55, 0.28, 9.3, 9.9, 10.2], "RPBE": [-0.55, 0.35, 8.5, 9.2, 9.6], "bonds_at_the_saddle": "W–F 2.09 Å", "log10_prefactor": 12.3}, {"step": "WF4* → WF3* + F*", "rev-vdW-DF2": [-0.26, 0.67, 5.8, 7.1, 7.9], "r²SCAN+rVV10": [-0.26, 0.74, 5.1, 6.5, 7.4], "optB88-vdW": [-0.24, 0.67, 5.8, 7.1, 7.9], "RPBE": [-0.27, 0.73, 5.3, 6.6, 7.5], "bonds_at_the_saddle": "W–F 2.48 Å", "log10_prefactor": 13.0}, {"step": "WF3* → WF2* + F*", "rev-vdW-DF2": [-0.03, 0.67, 6.2, 7.4, 8.3], "r²SCAN+rVV10": [-0.02, 0.72, 5.6, 6.9, 7.9], "optB88-vdW": [-0.03, 0.66, 6.3, 7.5, 8.4], "RPBE": [0.12, 0.59, 7.0, 8.1, 8.8], "bonds_at_the_saddle": "W–F 2.92 Å", "log10_prefactor": 13.3}, {"step": "WF2* → WF* + F*", "rev-vdW-DF2": [0.23, 0.71, 5.9, 7.2, 8.1], "r²SCAN+rVV10": [0.23, 0.79, 5.0, 6.5, 7.5], "optB88-vdW": [0.23, 0.71, 5.9, 7.2, 8.2], "RPBE": [0.08, 0.51, 8.1, 9.0, 9.7], "bonds_at_the_saddle": "W–F 2.59 Å", "log10_prefactor": 13.5}, {"step": "WF* → W* + F*", "rev-vdW-DF2": [0.62, 0.96, 2.4, 4.1, 5.4], "r²SCAN+rVV10": [0.65, 1.06, 1.3, 3.2, 4.6], "optB88-vdW": [0.61, 0.93, 2.6, 4.4, 5.6], "RPBE": [0.86, 1.13, 0.5, 2.6, 4.1], "bonds_at_the_saddle": "W–F 3.23 Å", "log10_prefactor": 12.5}, {"step": "B* + F* → BF*", "times": "2", "rev-vdW-DF2": [-0.43, 0.93, 2.8, 4.5, 5.7], "r²SCAN+rVV10": [-0.28, 1.1, 1.0, 3.0, 4.5], "optB88-vdW": [-0.42, 0.94, 2.7, 4.5, 5.7], "RPBE": [-0.59, 0.88, 3.4, 5.0, 6.2], "bonds_at_the_saddle": "B–F 1.96 Å", "log10_prefactor": 12.7}, {"step": "BF* + F* → BF2*", "times": "2", "rev-vdW-DF2": [0.57, 0.86, 3.5, 5.1, 6.3], "r²SCAN+rVV10": [0.65, 0.92, 2.9, 4.6, 5.8], "optB88-vdW": [0.53, 0.85, 3.7, 5.2, 6.3], "RPBE": [0.53, 0.91, 3.0, 4.7, 5.9], "bonds_at_the_saddle": "B–F 1.83 Å", "log10_prefactor": 12.7}, {"step": "BF2* + F* → BF3*", "times": "2", "rev-vdW-DF2": [-0.15, 0.18, 10.2, 10.5, 10.8], "r²SCAN+rVV10": [-0.21, 0.19, 10.1, 10.4, 10.7], "optB88-vdW": [-0.12, 0.17, 10.2, 10.6, 10.8], "RPBE": [-0.09, 0.17, 10.3, 10.6, 10.8], "bonds_at_the_saddle": "F–B 2.00 Å", "log10_prefactor": 12.1}, {"step": "BF3* → BF3(g)", "times": "2", "rev-vdW-DF2": [0.64, 0.64, 9.8, 10.9, 11.6], "r²SCAN+rVV10": [0.93, 0.93, 6.7, 8.3, 9.4], "optB88-vdW": [0.63, 0.63, 9.9, 11.0, 11.7], "RPBE": [-0.07, 0.0, 13.0, 13.1, 13.1], "log10_prefactor": 16.5}, {"step": "W* → W(s)", "reaction_energy_eV": {"rev-vdW-DF2": -1.3, "r²SCAN+rVV10": -1.36, "optB88-vdW": -1.22, "RPBE": -1.2}}]}, {"dose": "B2H6", "sum": "B2H6(g) → 3 H2(g) + 2 B*", "steps": [{"step": "B2H6(g) → 2 BH3*", "rev-vdW-DF2": [-4.27, 0.0, 5.2, 5.1, 5.1], "r²SCAN+rVV10": [-4.78, 0.0, 5.2, 5.1, 5.1], "optB88-vdW": [-3.99, 0.0, 5.2, 5.1, 5.1], "RPBE": [-3.35, 0.0, 5.2, 5.1, 5.1]}, {"step": "BH3* → BH2* + H*", "times": "2", "rev-vdW-DF2": [-0.22, 0.4, 10.1, 10.7, 11.2], "r²SCAN+rVV10": [-0.39, 0.34, 10.6, 11.2, 11.6], "optB88-vdW": [-0.18, 0.41, 9.8, 10.5, 11.0], "RPBE": [-0.26, 0.33, 10.7, 11.3, 11.7], "bonds_at_the_saddle": "B–H 1.72 Å", "log10_prefactor": 14.2}, {"step": "BH2* → BH* + H*", "times": "2", "rev-vdW-DF2": [-0.02, 9.6, 10.2, 10.7], "r²SCAN+rVV10": [-0.06, 9.6, 10.2, 10.6], "optB88-vdW": [-0.02, 0.38, 9.5, 10.1, 10.5], "RPBE": [-0.06, 0.34, 9.9, 10.5, 10.9], "bonds_at_the_saddle": "B–H 1.79 Å", "log10_prefactor": 13.5}, {"step": "BH* → B* + H*", "times": "2", "rev-vdW-DF2": [0.01, 0.53, 7.6, 8.5, 9.1], "r²SCAN+rVV10": [-0.14, 0.42, 8.7, 9.4, 9.9], "optB88-vdW": [0.07, 0.62, 6.7, 7.7, 8.4], "RPBE": [0.05, 0.58, 7.0, 8.0, 8.7], "bonds_at_the_saddle": "B–H 1.79 Å", "log10_prefactor": 13.1}, {"step": "2 H* → H2*", "times": "3", "rev-vdW-DF2": [1.03, 1.07, 2.5, 4.6, 6.0], "r²SCAN+rVV10": [1.21, 1.23, 0.6, 3.0, 4.8], "optB88-vdW": [1.0, 1.05, 2.8, 4.7, 6.1], "RPBE": [1.01, 1.06, 2.7, 4.7, 6.1], "bonds_at_the_saddle": "H–H 1.05 Å", "log10_prefactor": 14.0}, {"step": "H2* → H2(g)", "times": "3", "rev-vdW-DF2": [0.43, 0.43, 10.3, 11.0, 11.5], "r²SCAN+rVV10": [0.58, 0.58, 8.8, 9.7, 10.4], "optB88-vdW": [11.0, 11.5, 11.9], "RPBE": [0.25, 0.25, 12.2, 12.6, 12.8], "log10_prefactor": 14.8}]}]}, "competing_reactions": {"fastest_steps_of_each_reactant_and_ligand": {"WF6*": [{"step": "WF6* → WF5* + F*", "values": "as above"}, {"step": "WF6* + BH2* → WF5* + BH2F*", "note": "Its top isn't a converged saddle, but is held where a learned potential's was. In DFT further bonds parted beyond its top.", "rev-vdW-DF2": [-1.77, 7.8, 8.4, 8.9], "r²SCAN+rVV10": [-1.8, 0.44, 7.0, 7.8, 8.4], "optB88-vdW": [-1.64, 0.36, 7.8, 8.5, 9.0], "RPBE": [-1.39, 0.52, 6.1, 7.1, 7.8], "log10_prefactor": 11.7}, {"step": "WF6* + B* → WF5* + BF*", "note": "Its top is the highest of several saddles.", "rev-vdW-DF2": [-2.42, 5.8, 6.9, 7.7], "r²SCAN+rVV10": [-2.42, 0.59, 5.5, 6.6, 7.4], "optB88-vdW": [-2.28, 0.59, 5.6, 6.7, 7.5], "RPBE": [-2.09, 0.73, 4.0, 5.4, 6.4], "bonds_at_the_saddle": "W–F 2.00 Å, F–B 2.85 Å", "log10_prefactor": 11.8}, {"step": "WF6* → WF6(g)", "rev-vdW-DF2": [1.14, 1.14, 3.7, 5.6, 7.0], "r²SCAN+rVV10": [1.62, 1.62, -1.5, 1.4, 3.4], "optB88-vdW": [1.32, 1.32, 1.8, 4.1, 5.7], "RPBE": [0.17, 0.17, 13.0, 13.1, 13.1], "log10_prefactor": 15.7}], "BH3*": [{"step": "BH3* → BH2* + H*", "values": "as above"}, {"step": "BH3* + F* → BH2* + HF*", "rev-vdW-DF2": [1.39, 1.68, -4.4, -1.4, 0.8], "r²SCAN+rVV10": [1.42, 1.79, -5.6, -2.3, -0.1], "optB88-vdW": [1.46, 1.75, -5.1, -2.0, 0.3], "RPBE": [1.19, 1.61, -3.7, -0.8, 1.3], "bonds_at_the_saddle": "B–H 1.78 Å, H–F 1.08 Å", "log10_prefactor": 13.4}, {"step": "BH3* → BH3(g)", "rev-vdW-DF2": [3.16, 3.16, -16.4, -10.6, -6.5], "r²SCAN+rVV10": [3.47, 3.47, -19.7, -13.3, -8.8], "optB88-vdW": [2.96, 2.96, -14.2, -8.8, -5.0], "RPBE": [2.64, 2.64, -10.9, -6.1, -2.7], "log10_prefactor": 17.2}]}, "the_precursor_alone": {"about": "One dose and purge of the precursor on the clean face at 400 °C, in rev-vdW-DF2's simulation.", "gases_given_off_less_taken_up_per_nm2": {"WF6(g)": -2.4, "WF5(g)": 0.21}, "left_on_each_nm2": {"F*": 13}, "doubt": "For its gases to leave at 400 °C, the model's crowding has to weaken their binding: WF5's by at least 1.1 eV. On a real face they may stay, or react in another way.", "one_of_its_routes": "WF6(g) → W(s) + 6 F*", "steps": [{"step": "WF6(g) → WF6*", "values": "as above"}, {"step": "WF6* → WF5* + F*", "values": "as above"}, {"step": "WF5* → WF4* + F*", "values": "as above"}, {"step": "WF4* → WF3* + F*", "values": "as above"}, {"step": "WF3* → WF2* + F*", "values": "as above"}, {"step": "WF2* → WF* + F*", "values": "as above"}, {"step": "WF* → W* + F*", "values": "as above"}, {"step": "W* → W(s)", "values": "as above"}]}, "by_thermodynamics": {"about": "Each reactant's most favourable overall reaction by itself or with the film, whatever its rate, among the calculated solids and this network's gases, by rev-vdW-DF2's free energy at 300 °C.", "WF6": "none", "B2H6": {"reaction": "4 W(s) + B2H6(g) → 2 W2B(s) + 3 H2(g)", "electronic energy, and free energy at 200, 300 and 400 °C with each gas at 1 bar, in eV": {"rev-vdW-DF2": [-1.68, -3.09, -3.31, -3.54], "r²SCAN+rVV10": [-1.57, -2.99, -3.21, -3.43], "optB88-vdW": [-1.29, -2.7, -2.92, -3.15], "RPBE": [-1.29, -2.71, -2.93, -3.15]}, "agreement": "The functionals agree on the sign at 300 °C, where they differ by up to 0.39 eV, or 13% of its mean size."}}, "decomposition_in_the_gas": {"method": "Single points in Gaussian bases in our DFT code, on PBE0-D3(BJ) structures, for the single steps that a search with the learned potential OrbMol-v2 found likeliest. Saddles have transition-state theory's rates, and bonds that break without one a ceiling, from rejoining at every collision. The rates are for 10 Pa of the vapour in 100 Pa of N2, and are forward ones alone, so less is lost where the products rejoin. Surfaces, chains and routes of several steps aren't counted, and can be far faster. Against 5 measured rates of silanes' and aluminium alkyls' eliminations at high pressure, the rates were off by a mean factor of 18.1 in ωB97M-V, 19.8 in PBE0-D3(BJ) and 86.0 in r²SCAN-D4. As free-energy barriers, in ωB97M-V, 8 differences between them of over 0.2 eV (0.68 on average) were 29% off, and 100% had the right sign. So ωB97M-V missed our pass mark (tenfold, with differences under 50% off and 85% right in sign). No transition metal's rate was checked, nor the slowing at low pressure. These rates aren't in the simulation.", "WF6": {"fastest_at_400_°C": "WF6 → WF5 + F", "log10 of a ceiling on the calculated channels' forward rate per second at 200, 300 and 400 °C": {"ωB97M-V": [-33.5, -24.4, -18.0], "PBE0-D3(BJ)": [-33.9, -24.7, -18.2], "r²SCAN-D4": [-38.8, -28.7, -21.6], "ωB97M(2)": [-34.9, -25.5, -18.9], "CCSD(T)": [-35.2, -25.7, -19.1]}}, "B2H6": {"fastest_at_400_°C": "BH3 → BH + H2", "doubts": ["These are the rates of the route through single BH3 alone, and neither the vapour's rate nor a ceiling on it: at 300 °C it's mostly oligomers, which may decompose far faster by themselves.", "The splitting of B2H6 isn't counted as decomposition. In ωB97M-V, under 0.1% of the formula units in 10 Pa are single BH3 at 100 °C, and 12.3% at 400 °C. The total lacks their reactions with each other, and the oligomers' own channels."], "log10 of the calculated channels' forward rate per second at 200, 300 and 400 °C": {"ωB97M-V": [-31.9, -23.5, -17.6], "PBE0-D3(BJ)": [-34.6, -25.7, -19.4], "r²SCAN-D4": [-33.9, -25.1, -19.0], "ωB97M(2)": [-32.9, -24.3, -18.2], "CCSD(T)": [-30.6, -22.4, -16.6]}}}}, "simulated_growth": {"about": "Simulated every 25 °C. Growth is the metal's atoms a nm² in the last cycle, and counts from 0.15. It's unlimited, as in chemical vapour deposition, if it's over 30 or if a dose of the precursor by itself still deposits over a quarter as much after 200 to 1,900 s of it, on the shared steps, which lack any traps or routes that this cycle's add. That deposit may then still be changing, by tenfold or more. What one reactant deposits otherwise is named at about that share, and etching is a net loss of the metal. Such rates assume an endless supply of gas. Self-limited growth needn't be saturated, since the cycle may clear the residues that stop a reactant by itself. A window is where growth is self-limited, the metal's share of the deposit is within 9 at.% of the film's, the precursor doesn't go on depositing with its residues, and no foreign solid is named. One is named only if it's favoured at the end of every dose (in unlimited growth, of the precursor's), among the elements and the incomplete set of compounds, nearly all binary, that were calculated. The face also has to hold over one atom a nm² of each of its foreign elements, even if only in whole ligands, so a solid may be favoured within a window too. Of several, the one that gains most for each of its atoms is named, though another may be more stable. All four functionals put every checked deposition from a halide, a carbonyl or RuO4 too far uphill, by about half of its enthalpy's mean size, so a lack of growth, or etching, may be false even where they agree.", "doubt": "Whether rev-vdW-DF2 has a window rests on which adsorbates are assumed to crowd each other.", "rev-vdW-DF2": {"outcomes": {"50 °C": "no growth of W, with solid WB2 favoured", "75 to 125 °C": "no growth of W, with solid WB4 favoured", "150 to 225 °C": "self-limited growth, with solid WB favoured", "250 °C": "self-limited growth, with solid W2B favoured", "275 to 650 °C": "self-limited growth"}, "°C": [100, 150, 200, 250, 300, 350, 400], "W in a cycle": [0, 2.8, 4.7, 14, 14, 15, 15], "W from the precursor alone": [0, 0, 0, 0.028, 0.01, 0, 0], "at_125_°C_where_the_cycles_give_no_growth": {"left_on_each_nm2": {"B*": 24, "H*": 6.0, "WF3*": 3.9, "WF2*": 0.15}, "most_limiting_step": "B* + F* → BF*, in the dose and purge of B2H6. Its barrier on the bare face is 0.93 eV. Made ten times faster both ways, it raises the growth a few cycles later from 0.022 to 0.23, the most of 10 tried that pile up no residue. Over the last 20 of 200 more cycles the mean growth is 0.23 with that haste, and 0.022 without."}}, "r²SCAN+rVV10": {"outcomes": {"50 °C": "no growth of W, with solid WB2 favoured", "75 to 150 °C": "no growth of W, with solid WB4 favoured", "175 to 250 °C": "self-limited growth, with solid WB favoured", "275 °C": "self-limited growth, with solid W2B favoured", "300 to 650 °C": "self-limited growth"}, "°C": [100, 150, 200, 250, 300, 350, 400], "W in a cycle": [0, 0.013, 4.1, 5.9, 14, 14, 14], "W from the precursor alone": [0, 0, 0, 0, 0.016, 0, 0], "at_150_°C_where_the_cycles_give_no_growth": {"left_on_each_nm2": {"B*": 24, "H*": 11, "WF3*": 3.9, "WF2*": 0.072}, "most_limiting_step": "B* + F* → BF*, in the dose and purge of B2H6. Its barrier on the bare face is 1.10 eV. Made ten times faster both ways, it raises the growth a few cycles later from 0.013 to 0.14, the most of 10 tried that pile up no residue. Over the last 20 of 200 more cycles the mean growth is 0.14 with that haste, and 0.013 without."}}, "optB88-vdW": {"outcomes": {"50 to 75 °C": "no growth of W, with solid WB4 favoured", "100 °C": "no growth of W, with solid B favoured", "125 °C": "no growth of W, with solid WB4 favoured", "150 to 225 °C": "self-limited growth, with solid WB favoured", "250 to 625 °C": "self-limited growth", "650 °C": "etching"}, "°C": [100, 150, 200, 250, 300, 350, 400], "W in a cycle": [0, 3.6, 5.0, 14, 14, 14, 14], "W from the precursor alone": [0, 0, 0, 0.028, 0, 0, 0], "at_125_°C_where_the_cycles_give_no_growth": {"left_on_each_nm2": {"B*": 24, "WF3*": 3.7, "H*": 2.5, "WF2*": 0.28}, "most_limiting_step": "WF* → W* + F*, in the dose and purge of B2H6. Its barrier on the bare face is 0.93 eV. Made ten times faster both ways, it raises the growth a few cycles later from 0.048 to 1.4, the most of 11 tried that pile up no residue. Over the last 20 of 200 more cycles the mean growth is 1.4 with that haste, and 0.048 without. It makes a bare adatom, which real growth may not need."}}, "RPBE": {"outcomes": {"50 to 75 °C": "no growth of W, with solid WB2 favoured", "100 °C": "no growth of W, with solid WB4 favoured", "125 °C": "no growth of W, with solid WB2 favoured", "150 to 225 °C": "self-limited growth, with solid WB favoured", "250 to 650 °C": "self-limited growth"}, "°C": [100, 150, 200, 250, 300, 350, 400], "W in a cycle": [0, 1.7, 5.1, 14, 14, 14, 13], "W from the precursor alone": [0, 0, 0.0093, 0.0079, -0.041, -0.28, -1.3], "at_125_°C_where_the_cycles_give_no_growth": {"left_on_each_nm2": {"B*": 24, "WF3*": 3.7, "H*": 0.6, "WF*": 0.19}, "most_limiting_step": "B* + F* → BF*, in the dose and purge of B2H6. Its barrier on the bare face is 0.88 eV. Made ten times faster both ways, it raises the growth a few cycles later from 0.048 to 0.46, the most of 10 tried that pile up no residue. Over the last 20 of 200 more cycles the mean growth is 0.46 with that haste, and 0.048 without."}}, "rev-vdW-DF2, if every adsorbate crowds every other": {"50 to 225 °C": "no growth of W, with solid WB favoured", "250 °C": "no growth of W, with solid WB2 favoured", "275 to 350 °C": "no growth of W, with solid WB4 favoured", "375 to 425 °C": "no growth of W, with solid B favoured", "450 to 500 °C": "no growth of W, with solid WB4 favoured", "525 to 650 °C": "no growth of W, with solid WB2 favoured"}, "rev-vdW-DF2, if a metal atom can join or leave the film with one halogen, as at a kink": {"50 °C": "no growth of W, with solid WB2 favoured", "75 to 125 °C": "self-limited growth, with solid WB favoured", "150 to 650 °C": "self-limited growth"}}, "one_simulated_cycle": {"about": "Cycle 3 of rev-vdW-DF2's simulation at 350 °C, on each nm². Only the largest amounts are given.", "doses": [{"dose": "WF6", "gases_given_off_less_taken_up": {"BF3(g)": 25, "WF6(g)": -15, "WF5(g)": 0.068}, "left_after_its_purge": {"F*": 13}}, {"dose": "B2H6", "gases_given_off_less_taken_up": {"H2(g)": 44, "B2H6(g)": -14, "BF3(g)": 4.2, "BH3(g)": -2.4, "BHF2(g)": 0.22}, "left_after_its_purge": {"B*": 25}}]}, "simulated_window_up_to_400_°C": {"rev-vdW-DF2": "275 to 400 °C", "r²SCAN+rVV10": "300 to 400 °C", "optB88-vdW": "250 to 400 °C", "RPBE": "250 to 400 °C", "agreement": "All have one, and share 300 to 400 °C.", "rev-vdW-DF2, if every adsorbate crowds every other": "none", "rev-vdW-DF2, if a metal atom can join or leave the film with one halogen, as at a kink": "150 to 400 °C", "solids_within_a_cycle": "At 350 °C rev-vdW-DF2 favours solid B after B2H6, by 2.73 eV an atom. The model keeps such atoms on top, for another dose to remove, so a real film may be less pure, or that solid.", "self-limited growth, without the window's other conditions": {"rev-vdW-DF2": "150 to 400 °C", "r²SCAN+rVV10": "175 to 400 °C", "optB88-vdW": "150 to 400 °C", "RPBE": "150 to 400 °C"}}}